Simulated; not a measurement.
{"formula": "Fe3RhN", "space_group": "Pm-3m", "property": "electric field gradients and quadrupole couplings", "method": {"name": "r²SCAN", "program": "dft", "known_error": "In our tests on 74 crystals, none a known magnet or with a U, 83 quadrupole couplings lay typically 10% from the measured ones, but small ones can be far off, and in four salts with nearly degenerate d orbitals Fe's Mössbauer splittings were mostly 1.6 to 3 times too large."}, "notes": ["The gradients are for atoms at rest. Vzz is the tensor's principal value of largest size.", "The gradients are those of the magnetic state, whose order, uneven filling of the orbitals or slight distortion can give a site a gradient or an asymmetry that the structure's symmetry forbids. Where it makes a site's atoms differ, the largest is given.", "The remaining notes are on the crystal's structure and ground state.", "r²SCAN can give a metal moments that are too large, or that the real one lacks, and can choose the wrong order."], "caution": "The crystal's structure or ground state is in some doubt; see the notes after the results.", "values": {"sites": {"Fe": {"Vzz_1e21_V_per_m2": -4.64, "asymmetry": 0.0, "Vzz_axis": "along ⟨100⟩ (towards a neighbouring N)"}, "Rh": {"Vzz_1e21_V_per_m2": 0.0}, "N": {"Vzz_1e21_V_per_m2": 0.0}}}, "structure": {"cell": {"a": 3.837}, "sites": [["Fe", "3c", 0, 0.5, 0.5], ["Rh", "1a", 0, 0, 0], ["N", "1b", 0.5, 0.5, 0.5]], "relaxed_in": "r²SCAN", "starting_structure": "a calculated one from the Materials Project"}, "ground_state": {"method": "r²SCAN", "program": "dft", "energy_above_hull_meV_per_atom": 42, "magnetic_order": "ferromagnetic"}, "notes_on_the_results": {"notes": ["Among the atoms of Fe, Vzz lies along 3 different directions.", "By Löwdin's projections, Fe's d orbitals hold 6.56 electrons, and dxy + dx²−y² − (dxz + dyz)/2 − dz² is +0.14, with z along the axis of Vzz. These counts move charge from anions to cations, so they compare only between sites with like neighbours, and to about 0.03 electron. A positive imbalance makes Vzz more positive, but uneven p orbitals, which aren't counted, often outweigh it.", "The remaining notes are on the crystal's structure and ground state.", "The ground state leaves out spin–orbit coupling, which is strong on Rh, and can change or remove the moments, and with them the order and any gap."]}, "run_times": {"this_property": ["r²SCAN single point with electric field gradients, 2 runs (5 atoms, spin-polarised): 24 s (3,456 k-points) and 52 s (6,750 k-points) on 4 vCPUs (AMD EPYC).", "r²SCAN single point (5 atoms, 1,458 k-points, spin-polarised): 18 s on 4 vCPUs (AMD EPYC).", "Together these used 6.3 vCPU-minutes."]}}